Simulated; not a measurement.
{"formula": "CsSrPuBr6", "space_group": "P-31c", "property": "relaxed structure and formation energy", "method": {"name": "r²SCAN+U (U = 1 eV on Pu)", "program": "dft", "known_error": "On 18 oxides and halides of Np and Pu in our tests, each left out of the fit of its elements' energies, it missed measured formation enthalpies by 0.04 eV per atom on average, but, partly against estimated enthalpies, it put some halides 0.05 to 0.27 too low."}, "notes": ["A learned potential took the relaxation's first steps, and DFT finished it. No distortion of lower symmetry was looked for, except any that an order of spins or orbitals brings, so the crystal may be unstable against one.", "The values with spin–orbit coupling rest on a further run, with no atom moved and the spins started along c. All the others leave it out.", "The hull is built from a list of measured and predicted phases of these elements, in the same method. Most of those were relaxed by a learned potential and then loosely by DFT, which in a few left the potential's cell as it was.", "The energies of the metals with a U, and of O₂, F₂ and Cl₂, each have a shift that is fitted to measured formation enthalpies.", "The density takes Pu's mass number as 244.", "Our list of phases has no other structure of this formula, so none was compared.", "The moments on plutonium are the spins alone, without the orbital moment, which opposes the spin and is usually as large or larger. The real moments on plutonium, and their order, may be quite different, or they may vanish. With five 5f electrons plutonium's real moment is about 1 μB at most, and with six it is zero, so a larger spin here doesn't mean a larger real moment.", "Plutonium has no stable isotope, so this crystal is radioactive.", "The formation energy isn't corrected for spin–orbit coupling.", "In our tests on NpO₂ and PuO₂, the gap in r²SCAN+U was 0.9 to 1.4 eV too narrow (against the measured gaps in McCleskey et al., J. Appl. Phys. 113, 013515, 2013).", "With spin–orbit coupling a gap in r²SCAN+U is usually too narrow, so it needn't be nearer the real one than the gap without.", "r²SCAN+U can choose the wrong magnetic order, or give one to a crystal that really has none."], "caution": "Some of these results are doubtful; see the notes after them.", "values": {"formation_energy_eV_per_atom": -2.155, "energy_above_hull_meV_per_atom": 28, "band_gap_eV": 2.01, "gap_is_direct": true, "least_direct_gap_eV": 2.01, "density_g_per_cm3": 3.85, "volume_Å3_per_atom": 45.28, "magnetic_order": "ferromagnetic", "kind_of_order_is_decided_in_this_method": false, "net_moment_μB_per_formula_unit": 5.0, "band_gap_with_spin_orbit_eV": 1.85, "dimensions_of_bonding": 3, "is_polar": false, "nearest_neighbours_Å": {"Pu–Br": 2.89, "Sr–Br": 3.05, "Cs–Br": 3.65}, "neighbours": {"Cs": "6 Br at 3.65 Å [CsBr₆ octahedron]", "Sr": "6 Br at 3.05 Å [SrBr₆ octahedron, angles 79 to 97°]", "Pu": "6 Br at 2.89 Å [PuBr₆ octahedron, angles 84 to 97°]", "Br": "1 Pu at 2.89 Å, 1 Sr at 3.05 Å and 1 Cs at 3.65 Å"}, "lowest_mixture_of_other_formulas": [{"formula": "CsPu2Br7", "space_group": "Pnma", "share_of_atoms": 0.556, "formation_energy_eV_per_atom": -2.049, "structure_is_by_analogy": true}, {"formula": "CsSr2Br5", "space_group": "P2_1/c", "share_of_atoms": 0.444, "formation_energy_eV_per_atom": -2.352, "structure_is_by_analogy": true}], "energy_above_that_mixture_meV_per_atom": 28}, "structure": {"cell": {"a": 7.802, "c": 15.461}, "sites": [["Cs", "2b", 0, 0, 0], ["Sr", "2c", "1/3", "2/3", 0.25], ["Pu", "2d", "2/3", "1/3", 0.25], ["Br", "12i", 0.0152, 0.3821, 0.6418]], "relaxed_in": "r²SCAN+U (U = 1 eV on Pu)", "before_relaxation": {"source": "a calculated one from the Alexandria database", "space_group": "P-31c", "cell": {"a": 7.871, "c": 15.508}, "sites": [["Cs", "2b", 0, 0, 0], ["Sr", "2c", "1/3", "2/3", 0.25], ["Pu", "2d", "2/3", "1/3", 0.25], ["Br", "12i", 0.0169, 0.3845, 0.6427]]}}, "notes_on_the_results": {"notes": ["Through its 6 Br, Sr shares edges with 3 Pu. Through its 6 Br, Pu shares edges with 3 Sr. That count leaves out Cs.", "The formation energy is relative to bcc Cs, fcc Sr (ferromagnetic in r²SCAN, unlike the real metal; the moments lower that metal by about 8 meV per Sr atom), Pu's fitted energy and solid Br₂.", "The magnetic order is undecided, since the lowest states are too close to rank with confidence. The spins lie 7.8 Å or more apart and hardly couple, so they would be paramagnetic at all but the lowest temperatures.", "An order of the f orbitals strains the crystal by up to 0.2% and shifts atoms by up to 0.04 Å, which is averaged out in the structure that is given.", "Occupations of the f shells' natural orbitals, out of 1 for each spin, with U = 1 eV on Pu: Pu, majority 1.00 × 2, 0.99 × 3, 0.07 × 2 and minority 0.04 × 2, 0.03, 0.01 × 3, 0.00. These 5f orbitals are found without spin–orbit coupling, which would mix them, so the real states are combinations of them.", "The electrons with a U may settle in several states, and this is the lowest that a search found in this cell. The orbitals with a U have less symmetry than the starting structure, and the atoms were free to follow.", "The band gap is direct, at M. Both edges of the gap belong to the majority spin. The valence bands are as high at L, to within 0.01 eV."]}, "run_times": {"relaxation_and_ground_state": ["The learned potential PET-OMat, first guess at the structure, which DFT may not use (18 atoms): 7 s on 4 vCPUs (AMD EPYC).", "r²SCAN+U single point, 11 runs (18 atoms, spin-polarised): from 64 s (12 k-points, light settings) to 33 min (18 k-points) on 4 vCPUs (Intel Xeon), summing to 78 min.", "r²SCAN+U single point, 11 runs (spin-polarised): from 21 s (36 atoms, 6 k-points, light settings) to 91 s (18 atoms, 18 k-points) on 16 vCPUs, summing to 6.8 min.", "r²SCAN+U search for the lowest filling of the orbitals, 3 runs (18 atoms, 4 k-points, spin-polarised, light settings): 68 s to 9.0 min each on 4 vCPUs (Intel Xeon), summing to 16 min.", "r²SCAN+U relaxation, 5 runs (18 atoms, spin-polarised): from 56 s (18 k-points, 2 steps) to 18 min (18 k-points, 11 steps) on 16 vCPUs, summing to 31 min.", "r²SCAN+U single point with band energies, 3 runs (18 atoms, spin-polarised): from 52 s (8 k-points, bands at 15 k-points) to 3.2 min (60 k-points, bands at 68 k-points) on 16 vCPUs (Intel Xeon), summing to 6.5 min.", "r²SCAN+U+SOC single point with band energies (18 atoms, 8 k-points, bands at 15 k-points): 3.1 min on 16 vCPUs (AMD EPYC).", "r²SCAN+U+SOC single point with band energies (18 atoms, 8 k-points, with a search for the band edges over many further k-points): 24 min on 32 vCPUs (Intel Xeon).", "Together these used 32 vCPU-hours."]}}